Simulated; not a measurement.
{"formula": "La4CoPdI2", "space_group": "P2/m", "property": "optical response and colour of a metal", "method": {"name": "r²SCAN+rVV10", "program": "dft", "known_error": "In our tests on 21 metals, its reflectance near 633 nm missed the measured one by 4 percentage points in the median, but by 19 to 28 in copper, TiN and AuAl₂, and in an earlier test by 38 in VN."}, "notes": ["The spectrum is that of independent particles, without local fields or spin–orbit coupling. The free electrons' damping isn't calculated, but taken as 0.1 eV. The transitions between bands are smeared by 0.1 eV, and their lifetimes, which would smooth peaks and dips, are left out.", "A reflectance is a flat surface's at normal incidence, and the colour is that of its mirror reflection in daylight. They and ε are means over polarisations. The film is free-standing and has that mean ε, and the sunlight is AM1.5G. The sphere is far smaller than the wavelength, and a value for a range is a mean over photon energy. The dip is the lowest clear local minimum from 390 to 750 nm, and its place is only rough.", "r²SCAN+rVV10 misplaces the f levels of La, so the transitions from or to them are unreliable.", "The lowest plasmon is taken as the first energy at which ε₁ rises through zero with an ε₂ under 2, or under 5 if that zero is sharp. The strongest peak of energy loss can lie far higher. Over 8 eV ε₁ often grazes zero, so the plasmon can be many eV wide, and another zero could have counted. Its energy hasn't been tested against measurement."], "structure": {"cell": {"a": 7.187, "b": 4.299, "c": 8.412, "beta": 105.4}, "sites": [["La", "2m", 0.2382, 0, 0.8175], ["La", "2n", 0.2266, 0.5, 0.1884], ["Co", "1a", 0, 0, 0], ["Pd", "1e", 0.5, 0.5, 0], ["I", "1f", 0, 0.5, 0.5], ["I", "1g", 0.5, 0, 0.5]], "relaxed_in": "r²SCAN+rVV10", "starting_structure": "a calculated one from the Alexandria database"}, "values": {"unscreened_plasma_energy_of_free_electrons_eV": 2.32, "least_unscreened_plasma_energy_over_polarisations_eV": 0.75, "polarisation_of_plasmon_and_onset": "in the direction in which the crystal conducts best", "lowest_plasmon_eV": 9.66, "interband_onset_eV": null, "reflectance_percent": {"450 nm": 38, "550 nm": 35, "633 nm": 32, "650 nm": 32}, "permittivity_at_633_nm": {"ε1": 4.3, "ε2": 7.7}, "dip_in_reflectance": {"wavelength_nm": 610, "reflectance_percent": 32}, "interband_ε2": {"0.5 eV": 21, "0.75 eV": 18, "1 eV": 17, "1.25 eV": 14, "1.5 eV": 14, "2 eV": 7.6, "3 eV": 9.0, "5 eV": 6.9}, "colour_CIELAB": {"L*": 65, "a*": -2, "b*": -4, "C*": 4}, "sunlight_absorbed_by_an_opaque_piece_percent": 57, "daylight_through_a_10_nm_film_percent": 43, "width_of_hyperbolic_range_eV": 0.31, "absorption_of_a_small_sphere_in_water_um2_per_um3": {"400 to 700 nm": 17, "700 to 1350 nm": 9.2}, "mean_interband_ε2_from_800_to_2500_nm": 16}, "ground_state": {"method": "r²SCAN+rVV10", "program": "dft", "energy_above_hull_meV_per_atom": 0, "magnetic_order": "none"}, "notes_on_the_results": {"notes": ["The free electrons' plasma energy is 2.32 eV (3.6 along b, 1.6 along a and 0.7 perpendicular to the ab plane). The plasmon is given for light polarised in the direction in which the crystal conducts best. That polarisation's ε₁ first rises through zero at 1.32 eV, but with an ε₂ of 9.1 that is too damped to count as a plasmon. The lowest zero that is sharp, or has little loss, is the plasmon at 9.66 eV.", "Up to 8 eV, the mean ε₂ of the transitions between bands has a local peak of 10 at 2.7 eV. For light polarised in the direction in which the crystal conducts best, the ε₂ of the transitions between bands is already over 1 at 0.3 eV, the lowest energy that is looked at, so no onset is given. A clear window, in which it stays under 1 just above the plasmon, is looked for only where the plasmon lies under 5 eV.", "At 633 nm, depending on the polarisation, the reflectance runs from 31 to 34%, a contrast of 3 points.", "Between 0.5 and 5 eV, a small sphere of it in water absorbs with its most prominent peak at 1.76 eV, where its cross-section for each volume is 17 μm² per μm³ and ε is −0.38 + 8.0i for the polarisation that absorbs most. By 5 eV that cross-section has risen further, to 51. The sphere's plasmon needs ε₁ near −3.5 and a small ε₂.", "From 0.49 eV to 0.80 eV the crystal is hyperbolic: ε₁ is negative for one polarisation and positive for another, and in both larger in size than ε₂. The loss matters least at 0.60 eV, where ε is −39 + 25i along b and 14 + 4.8i along c. Its lower end is set by the positive ε₁, and just beyond it ε is 10 + 10i at 16° from c. Its upper end is set by the positive ε₁, and just beyond it ε is 16 + 19i at 48° from c."]}, "run_times": {"this_property": ["r²SCAN+rVV10 single point with independent-particle optics (8 atoms, 240 k-points, 120-point k-mesh for the optics, 184 bands, k·p interpolation between the k-points): 64 s on 16 vCPUs (Intel Xeon)."]}}